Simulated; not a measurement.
{"formula": "Tl2CaCdCl6", "space_group": "P4mm", "property": "effective masses", "method": {"name": "r²SCAN+rVV10 without spin–orbit coupling or phonons, as the bare bands' conductivity masses, averaged over each edge's carriers at 300 K", "program": "The DFT code and BoltzTraP2 26.3.1"}, "notes": ["A carrier's mass is the harmonic mean over directions.", "The distance to the next band is the least at one k-point, among the states within 0.1 eV of the edge.", "Spin–orbit coupling on its heavy atoms can change the masses markedly.", "Spin–orbit coupling splits a degenerate valence top, and can make the holes' density-of-states mass lighter.", "The remaining notes are on the crystal's structure and ground state.", "Without spin–orbit coupling, the gap in r²SCAN+rVV10 of a halide of Tl or Pb is typically about 10% too narrow.", "With spin–orbit coupling a gap in r²SCAN+rVV10 is usually too narrow, so it needn't be nearer the real one than the gap without."], "caution": "Some of these results are doubtful; see the notes after them.", "values": {"electron_mass_mₑ": 0.53, "electron_masses_by_direction_mₑ": {"in the ab plane": 0.59, "along c": 0.44}, "electron_density_of_states_mass_mₑ": 0.53, "effective_density_of_conduction_states_at_300_K_per_cm3": 9.6e+18, "conduction_bottom_at": "Z", "distance_to_the_next_conduction_band_eV": 1.45, "hole_mass_mₑ": 3.1, "hole_masses_by_direction_mₑ": {"in the ab plane": 6.1, "along c": 1.6}, "hole_density_of_states_mass_mₑ": 9.4, "effective_density_of_valence_states_at_300_K_per_cm3": 7.2e+20, "valence_top_at": "Z", "distance_to_the_next_valence_band_eV": 0.0}, "structure": {"cell": {"a": 7.385, "c": 5.277}, "sites": [["Tl", "2c", 0.5, 0, 0], ["Ca", "1a", 0, 0, 0.4279], ["Cd", "1b", 0.5, 0.5, 0.4274], ["Cl", "1a", 0, 0, 0.9228], ["Cl", "1b", 0.5, 0.5, 0.9141], ["Cl", "4d", 0.2542, 0.2542, 0.3914]], "relaxed_in": "r²SCAN+rVV10", "starting_structure": "a calculated one from the Alexandria database"}, "ground_state": {"method": "r²SCAN+rVV10", "program": "dft", "energy_above_hull_meV_per_atom": 54, "magnetic_order": "none"}, "notes_on_the_results": {"notes": ["Two bands meet at the valence top, to within 5 meV.", "HSE06 puts the valence top at R, so the holes' masses may differ from these."], "on_the_method": {"known_error": "We have no test on bands as narrow as its holes', whose masses depend strongly on the functional, and whose real carriers often hop as small polarons."}}, "run_times": {"this_property": ["r²SCAN+rVV10 single point with band energies, 3 runs (10 atoms, 45 k-points): from 5 s (bands at 1 k-point) to 19 s (bands at 19 k-points) on 4 vCPUs, summing to 34 s.", "r²SCAN+rVV10 single point with band energies, 4 runs (10 atoms, 45 k-points): from 13 s to 17 s (both of those: bands at 320 k-points) on 16 vCPUs, summing to 60 s.", "BoltzTraP2, band interpolation and Boltzmann transport (10 atoms, 9 bands, 416 irreducible k-points): 11 s on 4 vCPUs (AMD EPYC).", "Together these used 19 vCPU-minutes."]}}